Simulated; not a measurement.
{"formula": "GdCuGa3", "space_group": "I4mm", "property": "Mössbauer parameters", "of": {"nucleus": "155Gd"}, "method": {"name": "r²SCAN", "program": "dft", "known_error": "In our tests its isomer shifts missed 17 measured ones by 0.02 mm/s on average, of a range of 0.7."}, "notes": ["The parameters are for atoms at rest. Velocities are for the γ ray of 86.5 keV. The coupling is eQVzz, for the ground level's tabulated quadrupole moment Q of +1270 mb (Stone, IAEA, INDC(NDS)-0833, 2021).", "The isomer shift is against a source in SmPd₃, from the density at the nucleus by a straight line that is fitted to the measured shifts of 17 sites. Thirteen of those sites are in closely related silicides, and none is in an oxide. In our tests on three metals, Vzz was 0.4 to 1.6 times the measured one.", "Spin–orbit coupling is left out, which can move the gradients at and beside Gd. In our tests it moved some heavy elements' by next to nothing, and Bi's in Bi₂Se₃ by over half.", "The gradients are those of the magnetic state, whose order, uneven filling of the orbitals or slight distortion can give a site a gradient or an asymmetry that the structure's symmetry forbids.", "The remaining notes are on the crystal's structure and ground state.", "r²SCAN can choose the wrong magnetic order in a metal."], "caution": "The crystal's structure or ground state is in some doubt; see the notes after the results.", "values": {"sites": {"Gd": {"isomer_shift_mm_per_s": 0.63, "quadrupole_coupling_mm_per_s": 3.68, "Vzz_1e21_V_per_m2": 8.36, "asymmetry": 0, "Vzz_axis": "along c"}}}, "structure": {"cell": {"a": 4.109, "c": 10.532}, "sites": [["Gd", "2a", 0, 0, 0], ["Cu", "2a", 0, 0, 0.3712], ["Ga", "2a", 0, 0, 0.5936], ["Ga", "4b", 0, 0.5, 0.2491]], "relaxed_in": "r²SCAN", "starting_structure": "a calculated one from the Open Quantum Materials Database"}, "ground_state": {"method": "r²SCAN", "program": "dft", "energy_above_hull_meV_per_atom": 0, "magnetic_order": "antiferromagnetic", "kind_of_order_is_decided_in_this_method": false}, "notes_on_the_results": {"notes": ["No hyperfine field is given, since in our tests at Eu and Gd its contact part was 3 to 8 times the whole measured field.", "The remaining notes are on the crystal's structure and ground state.", "Learned potentials relaxed some other structures of this formula and put them higher, and DFT didn't calculate them, so one may still be lower.", "The magnetic order is undecided, since the lowest states are too close to rank with confidence."]}, "run_times": {"this_property": ["r²SCAN single point with electric field gradients, 2 runs (10 atoms, spin-polarised): 45 s (1,014 k-points) and 89 s (2,250 k-points) on 16 vCPUs (AMD EPYC)."]}}